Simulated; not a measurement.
{"step": "HF* → F* + H*", "face": "Rh(211)", "about": "Part of a network of reactions for the thermal atomic layer deposition of Rh on itself. The slab was cut from the crystal at rev-vdW-DF2's lattice (a = 3.811 Å), and is 8.4 Å thick, with its lowest 50% of atoms held. It has (111) terraces three atoms wide, between (100) steps. In rev-vdW-DF2's tests of this slab with Cl, CO and an adatom, a finer k-mesh than the energies' moved an energy of adsorption by up to 0.02 eV (1.3%), a wider cell (where the site was the same) by 0.006 eV (0.4%), and more held layers by 0.03 eV (1.7%), where the percentages are of those energies' mean size. The clean slab has no moment in rev-vdW-DF2, but r²SCAN+rVV10 has a magnetic state that is 2 meV an atom lower, which isn't used.", "method": "Plane-wave PAW DFT in our DFT code. rev-vdW-DF2 made the structures and vibrations, from starts that learned potentials proposed, and r²SCAN+rVV10, optB88-vdW and RPBE are single points on those structures. optB88-vdW is close kin to rev-vdW-DF2, so their agreement shows little, and RPBE has no dispersion, so it binds large fragments too weakly. A star marks what is adsorbed. Each fragment is alone in its cell on a clean face, where a film that grows is crowded and rough. Energies are electronic, with no zero-point energy unless they say so. The slab is Rh72, with its lowest 36 atoms held, in a cell of 1.07 nm² by 25 Å, with a dipole correction. Its k-mesh is 2×2 shifted for structures and 3×3 for energies, which are extrapolated from a Gaussian smearing of 0.2 eV. Each energy had a search for lower electronic states. rev-vdW-DF2's also tested for a magnet, and the other methods have spin only where it found one. Wavenumbers are with the slab held still, so by the reduced mass the stretch of a bond to one of its atoms is too low, by up to about half where that atom is much the lighter. Reactants and products are each at their lowest found, and apart, from runs that aren't among those timed here. Free molecules and solids were relaxed in rev-vdW-DF2 too, in cells and meshes of their own, and each method has one cutoff for them and the slab. Atoms count as bonded within 1.22 times the sum of their covalent radii plus 0.1 Å, and hollows of different stacking aren't told apart.", "search": "The learned potential PET-MAD began 18 scans and 40 guesses with the bonds half made, and refined the lowest, which it also tried at 24 other places. Another learned potential climbed from 32 copies of the lowest tops. DFT tried 3 of the lowest paths, and a lower one may exist. Moves between sites and conformers are taken to be faster than the step. One calculator jumped between all these structures, which is the likely cause of any warning on its trajectory's energy.", "known_errors": ["Against 15 barriers of small molecules on Ru, Rh, Ir and NiAl, derived from measurements (three are those of functionals that match molecular beams, one of them RPBE), the mean absolute error was 0.41 eV (46% of the mean size) in rev-vdW-DF2, 0.50 (55%) in r²SCAN+rVV10, 0.35 (39%) in optB88-vdW and 0.16 (18%) in RPBE. On average rev-vdW-DF2 put the 7 from the gas 0.56 eV (77%) too low, the 5 splittings on the surface 0.29 eV (31%) too low and the 3 recombinations 0.28 eV (22%) too high. In rev-vdW-DF2, 29 differences between them of over 0.2 eV (0.87 on average) were 58% off, and 86% had the right sign. So rev-vdW-DF2 missed our pass mark (0.2 eV and 25%, with differences under 50% off and 85% right in sign). RPBE met it. Trends between faces are barely tested. No measured case had a halogen, a precursor or a large ligand, or was on Mo or a silicide.", "A random 162 steps were searched again on PET-MAD alone, about three times as hard and from another seed. In rev-vdW-DF2 its top was over 0.1 eV lower (about 14% of a typical barrier) in 24, and that much higher in 11. Only 10 of the lower ones were converged saddles that lead to the products, and those were at most 0.5 eV lower.", "As a test of the program alone, VASP made r²SCAN+rVV10 single points on the same structures for 1099 steps of smaller fragments without spin. Its barriers differed from our DFT code's by a mean 0.004 eV (0.6% of their mean size), and by at most 0.03."], "outcome": "The top is a saddle that was converged on DFT's forces, with a negative curvature along its mode. DFT relaxations from its two sides gave the structures before and after it. Those could stop at 0.05 eV/Å, so either may be a shelf and no true minimum.", "top_above_the_reactants_eV": {"rev-vdW-DF2": 0.39, "r²SCAN+rVV10": 0.34, "optB88-vdW": 0.43, "RPBE": 0.59, "range": "0.25 eV, 57% of their mean size (0.09 eV without RPBE)"}, "top_above_the_free_molecule_eV": {"rev-vdW-DF2": 0.05, "r²SCAN+rVV10": -0.11, "optB88-vdW": 0.07, "RPBE": 0.5, "range": "0.61 eV, 334% of their mean size (0.18 eV without RPBE)", "signs": "differ"}, "reaction_energy_eV": {"rev-vdW-DF2": -0.64, "r²SCAN+rVV10": -0.8, "optB88-vdW": -0.65, "RPBE": -0.52, "range": "0.28 eV, 43% of their mean size (0.16 eV without RPBE)", "signs": "agree"}, "rates": {"about": "By transition-state theory, at kT/h over the highest in free energy of the top and the two sides, with no tunnelling, diffusion or count of equivalent paths. Where two fragments meet, a constant is per site, and is to be multiplied by both coverages. The adsorbate's atoms vibrate harmonically on a rigid slab, with imaginary modes and those under 50 cm⁻¹ raised to that, which understates the entropy of what is loosely bound.", "°C": [200, 300, 400], "forward": {"rev-vdW-DF2_zero_point_change_to_the_top_eV": -0.18, "rev-vdW-DF2_prefactor_over_the_top_at_300_°C_per_s": "1.3e+12", "log10_rate_constant_per_s": {"rev-vdW-DF2": [9.8, 10.3, 10.6], "r²SCAN+rVV10": [10.3, 10.7, 10.9], "optB88-vdW": [9.4, 9.9, 10.3], "RPBE": [7.7, 8.5, 9.1], "range": [2.6, 2.2, 1.8], "range_without_RPBE": [0.9, 0.8, 0.6]}}, "backward": {"rev-vdW-DF2_zero_point_change_to_the_top_eV": -0.11, "rev-vdW-DF2_prefactor_over_the_top_at_300_°C_per_s": "1.8e+13", "log10_rate_constant_per_s": {"rev-vdW-DF2": [3.4, 5.2, 6.5], "r²SCAN+rVV10": [2.1, 4.1, 5.6], "optB88-vdW": [2.8, 4.7, 6.0], "RPBE": [2.6, 4.5, 5.9], "range": [1.3, 1.1, 0.9], "range_without_RPBE": [1.3, 1.1, 0.9]}}, "from_the_gas": {"about": "Of an ideal gas that is trapped at every collision, and then either leaves or takes this step, on 15 sites a nm².", "collisions_per_site_and_s_at_10_Pa": [18000.0, 16000.0, 15000.0], "log10_chance_per_collision": {"rev-vdW-DF2": [-1.0, -1.1, -1.1], "r²SCAN+rVV10": [-0.1, -0.2, -0.2], "optB88-vdW": [-1.2, -1.2, -1.2], "RPBE": [-5.7, -4.9, -4.4], "range": [5.6, 4.7, 4.2], "range_without_RPBE": [1.1, 1.0, 1.0]}}}, "in_rev-vdW-DF2": {"apart": {"HF*": "no bond to the slab", "F*": "F to 2 Rh", "H*": "H to 2 Rh"}, "along_the_path": {"before": {"eV_against_the_top_on_the_structures_mesh": -0.39, "parting_F1–H2_Å": 0.96, "bonded": "no bond to the slab"}, "top": {"eV_against_the_top_on_the_structures_mesh": 0.0, "parting_F1–H2_Å": 1.3, "bonded": "F to 2 Rh"}, "after": {"eV_against_the_top_on_the_structures_mesh": -0.93, "parting_F1–H2_Å": 3.01, "bonded": "F to 2 Rh; H to 3 Rh"}}, "at_the_top": {"bonds_to_the_slab_Å": {"F1–Rh(s)": [2.33, 2.33]}, "bader_charge_e": -0.38, "bader_charges_e": {"F1": -0.64, "H2": 0.26}, "work_function_eV": {"clean": 5.15, "with_it": 5.32}, "d_band_centre_of_the_bonded_atoms_when_clean_eV": -1.59, "largest_move_of_a_slab_atom_Å": 0.05, "wavenumbers_cm-1": "1095i 99 192 229 306 676", "structure_Å": "F1 0.00 0.00 1.20; H2 0.48 0.58 0.14; Rh(s) -2.00 -0.26 0.03; Rh(s) 0.15 -2.01 0.03"}}, "notes": ["No barrier was sought between the gas and its adsorbed state."], "run_times": ["a search for a fragment's poses with the learned potential PET-MAD (74 atoms): 165 s on 16 vCPUs (AMD EPYC).", "a search for a step's saddles with the learned potential PET-MAD (74 atoms): 622 s on 16 vCPUs (Intel Xeon).", "rev-vdW-DF2 search for a saddle and its ends in our DFT code, with the learned potential PET-MAD choosing the steps (74 atoms): 682 s on 16 vCPUs (AMD EPYC).", "rev-vdW-DF2 relaxation of a slab in our DFT code (72 atoms): 34 s on 16 vCPUs (AMD EPYC).", "rev-vdW-DF2 single point on a slab in our DFT code, with a search for lower electronic states, 3 runs (72 to 74 atoms): 25 to 736 s each on 16 vCPUs (AMD EPYC, Intel Xeon).", "r²SCAN+rVV10 single point on a slab in our DFT code, with a search for lower electronic states, 2 runs (72 to 74 atoms): 122 to 1,023 s each on 16 vCPUs (AMD EPYC, Intel Xeon).", "optB88-vdW single point on a slab in our DFT code, with a search for lower electronic states, 2 runs (72 to 74 atoms): 38 to 137 s each on 16 vCPUs (AMD EPYC, Intel Xeon).", "RPBE single point on a slab in our DFT code, with a search for lower electronic states, 2 runs (72 to 74 atoms): 29 to 111 s each on 16 vCPUs (AMD EPYC, Intel Xeon).", "searches for saddles and their ends with a learned potential, and not DFT (74 atoms): 17 s on one shared H100.", "rev-vdW-DF2 force constants of an adsorbate by finite differences in our DFT code (74 atoms): 179 s on 16 vCPUs (AMD EPYC)."]}